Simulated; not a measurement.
{"formula": "GaTe", "space_group": "P6_3/mmc", "property": "phonon spectrum", "method": {"name": "harmonic phonons by finite displacements in r²SCAN+rVV10", "program": "The DFT code for the forces and phonopy 4.13 for the interpolation, with our own scripts for the force constants and sums", "known_error": "In our tests of r²SCAN on insulators without moments, the highest optical frequency at Γ, without any longitudinal shift, was typically 1.3% from the measured one (91 crystals) and the entropy at 298 K 1.2% (62), with nine in ten within about 6 and 4%, but one soft polar mode was 30% too low."}, "notes": ["The force constants are from frozen waves at 4 distinct wavevectors, on a superlattice that is at least 8 Å across.", "The LO–TO splitting is from Born charges and ε∞ found by perturbation theory with r²SCAN.", "The sums over the modes are given whether or not the crystal survives to each temperature, and leave out anharmonicity and thermal expansion.", "An instability between the calculated wavevectors could be missed, as could a weak one to a uniform strain.", "The Debye temperature is that of a Debye spectrum with the same mean frequency, and can lie far from the usual one, which rests on the sound waves.", "The dispersion's lines are in the reciprocal axes of the conventional cell, and run from Γ up to the wave that doubles the primitive cell. A point with * is interpolated, which is least sure for the lowest branches, and can make a real mode imaginary. At ζ = 0 the longitudinal modes have their shift for that direction. On a superlattice under 10 Å across, a low mode with * can be off by half or more, as one was in our test of HfVGe.", "The values leave out spin–orbit coupling.", "The remaining notes are on the crystal's structure and ground state.", "Without spin–orbit coupling, a narrow gap in r²SCAN+rVV10 of a compound of Sb, Te, Hg or Tl can be too wide as well as too narrow."], "caution": "Some of these results are doubtful; see the notes after them.", "values": {"has_imaginary_modes": false, "highest_frequency_cm-1": 288, "optical_frequencies_at_gamma_cm-1": [17, 17, 31, 45, 45, 48, 48, 98, 103, 175, 175, 176, 176, 181, 181, 181, 181, 197, 201, 288, 288], "frequencies_at_zone_boundary_cm-1": {"A": [12, 12, 12, 12, 21, 21, 47, 47, 47, 47, 101, 101, 175, 175, 175, 175, 181, 181, 181, 181, 201, 201, 288, 288], "M": [48, 50, 53, 58, 58, 63, 70, 71, 94, 98, 125, 127, 170, 170, 170, 171, 176, 177, 195, 197, 199, 203, 279, 280], "L": [49, 49, 55, 55, 61, 61, 70, 70, 96, 96, 126, 126, 170, 170, 171, 171, 177, 177, 196, 196, 201, 201, 280, 280]}, "dispersion_cm-1": {"(ζ, 0, 0)": {"ζ = 0": [0, 0, 0, 17, 17, 31, 45, 45, 48, 48, 98, 103, 175, 175, 175, 175, 181, 181, 181, 197, 201, 203, 288, 288], "ζ = 1/8*": [17, 18, 25, 32, 39, 41, 49, 52, 62, 64, 98, 101, 174, 175, 180, 181, 181, 182, 190, 193, 196, 203, 286, 286], "ζ = 1/4*": [34, 34, 38, 40, 58, 58, 61, 63, 85, 90, 103, 104, 173, 174, 179, 179, 179, 180, 191, 195, 196, 201, 283, 283], "ζ = 3/8*": [44, 47, 50, 53, 56, 61, 66, 68, 96, 101, 118, 120, 171, 171, 171, 172, 177, 178, 196, 197, 198, 201, 280, 281], "ζ = 1/2": [48, 50, 53, 58, 58, 63, 70, 71, 94, 98, 125, 127, 170, 170, 170, 171, 176, 177, 195, 197, 199, 203, 279, 280]}, "(ζ, ζ, 0)": {"ζ = 0": [0, 0, 0, 17, 17, 31, 45, 45, 48, 48, 98, 103, 175, 175, 175, 175, 181, 181, 181, 197, 201, 203, 288, 288], "ζ = 1/6*": [39, 41, 47, 51, 55, 59, 68, 71, 87, 90, 105, 106, 171, 172, 180, 181, 181, 182, 191, 192, 196, 199, 282, 282], "ζ = 1/4*": [39, 44, 49, 51, 74, 76, 84, 88, 96, 96, 115, 116, 169, 169, 179, 180, 183, 183, 190, 191, 192, 193, 279, 279], "ζ = 1/3*": [32, 32, 51, 51, 84, 84, 88, 89, 108, 108, 115, 115, 168, 168, 183, 184, 184, 184, 186, 187, 188, 188, 278, 278], "ζ = 1/2": [48, 50, 53, 58, 58, 63, 70, 71, 94, 98, 125, 127, 170, 170, 170, 171, 176, 177, 195, 197, 199, 203, 279, 280]}, "(0, 0, ζ)": {"ζ = 0": [0, 0, 0, 17, 17, 31, 45, 45, 48, 48, 98, 103, 175, 175, 175, 175, 181, 181, 181, 181, 201, 201, 288, 288], "ζ = 1/8*": [3, 3, 6, 17, 17, 30, 45, 45, 48, 48, 98, 103, 175, 175, 175, 175, 181, 181, 181, 181, 201, 201, 288, 288], "ζ = 1/4*": [6, 6, 11, 16, 16, 28, 46, 46, 48, 48, 99, 103, 175, 175, 175, 175, 181, 181, 181, 181, 201, 201, 288, 288], "ζ = 3/8*": [9, 9, 14, 14, 17, 25, 46, 46, 47, 47, 100, 102, 175, 175, 175, 175, 181, 181, 181, 181, 201, 201, 288, 288], "ζ = 1/2": [12, 12, 12, 12, 21, 21, 47, 47, 47, 47, 101, 101, 175, 175, 175, 175, 181, 181, 181, 181, 201, 201, 288, 288]}}, "density_of_states": {"bin_width_cm-1": 20, "percent_of_modes": [1, 6, 16, 10, 9, 7, 2, 0, 18, 22, 1, 0, 0, 3, 5]}, "mean_frequency_cm-1": 135, "mean_frequency_by_element_cm-1": {"Ga": 163, "Te": 107}, "debye_temperature_of_the_mean_frequency_K": 259, "widest_gap_cm-1": 75, "branch_groups": [{"branches": 12, "range_cm-1": [0, 127], "kinetic_energy_percent": {"Te": 70, "Ga": 30}}, {"branches": 10, "range_cm-1": [168, 203], "kinetic_energy_percent": {"Ga": 65, "Te": 35}}, {"branches": 2, "range_cm-1": [278, 288], "kinetic_energy_percent": {"Ga": 94}}], "zero_point_energy_meV_per_atom": 25.1, "vibrational_free_energy_meV_per_atom": {"50 K": 24, "100 K": 17, "200 K": -8, "298 K": -45, "600 K": -202, "1000 K": -470}, "vibrational_entropy_J_per_K_mol_atoms": {"50 K": 7.2, "100 K": 17.1, "200 K": 31.4, "298 K": 40.7, "600 K": 57.8, "1000 K": 70.4}, "isochoric_heat_capacity_J_per_K_mol_atoms": {"50 K": 10.4, "100 K": 18.0, "200 K": 22.7, "298 K": 23.9, "600 K": 24.7, "1000 K": 24.8}, "isochoric_specific_heat_at_298_K_J_per_g_K": 0.242, "mean_on_site_force_constant_N_per_m": {"Ga": 133, "Te": 111}, "rms_displacement_along_one_axis_at_298_K_Å": {"Ga": 0.127, "Te": 0.122}, "rms_displacement_along_one_axis_at_0_K_Å": {"Ga": 0.047, "Te": 0.042}, "rms_displacement_by_axis_at_298_K_Å": {"Ga": {"c": 0.131, "perpendicular to c": 0.125}, "Te": {"c": 0.136, "perpendicular to c": 0.115}}}, "measured": ["Measured on GaTe (monoclinic, C2/m): Debye temperature 158 K.", "Measured on GaTe (C2/m): heat capacity 49.4 J/(mol K) (298 K).", "Measured on GaTe (C2/m): heat capacity 11.816 cal/(mol K) (298 K).", "Measured on GaTe (C2/m): heat capacity 48.96 J/(mol K) (298.15 K, adiabatic calorimetry).", "Measured on GaTe (P63/mmc): highest zone-centre phonon 287 cm⁻¹ (by Raman spectroscopy, on a film).", "Measured on GaTe (P63/mmc): highest zone-centre phonon 287.1 cm⁻¹ (film, micro-Raman).", "Measured on GaTe (C2/m): standard entropy 85.4 J/(mol K) (298 K, calorimetry)."], "structure": {"cell": {"a": 4.068, "c": 16.987}, "sites": [["Ga", "4f", "1/3", "2/3", 0.1786], ["Te", "4f", "1/3", "2/3", 0.6044]], "relaxed_in": "r²SCAN+rVV10", "starting_structure": "a calculated one from the Materials Project"}, "ground_state": {"method": "r²SCAN+rVV10", "program": "dft", "energy_above_hull_meV_per_atom": 0, "magnetic_order": "none"}, "notes_on_the_results": {"notes": ["The optical frequencies at Γ are without the shift of the longitudinal modes, which takes none above the highest.", "The zone's boundary is listed only where a wave doubles the cell. The softest mode there has 64% of its kinetic energy on Te and 36% on Ga, and moves the atoms mostly perpendicular to c.", "The displacements are rough, since they rest on long waves that slide layers, chains or molecules past one another."]}, "run_times": {"this_property": ["r²SCAN+rVV10 single point (8 atoms, 400 k-points): 46 s on 4 vCPUs (Intel Xeon).", "r²SCAN+rVV10 single point, 15 runs: from 45 s (8 atoms, 400 k-points) to 3.2 min (16 atoms, 200 k-points) on 16 vCPUs, summing to 25 min.", "r²SCAN DFPT permittivity and Born charges with their ground state (8 atoms, 128 k-points, 576-point k-mesh for the field's response in a reduced basis): 3.4 min on 16 vCPUs (Intel Xeon).", "phonopy, phonon spectrum and thermal properties from given force constants (8 atoms): 1 s on 4 vCPUs (Intel Xeon).", "phonopy, phonon density of states from given force constants (8 atoms): 1 s on 4 vCPUs (Intel Xeon).", "phonopy, phonon dispersion from given force constants (8 atoms): 1 s on 4 vCPUs (Intel Xeon).", "Together these used 7.5 vCPU-hours."]}}